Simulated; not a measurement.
{"formula": "MgZn2O3", "space_group": "Imm2", "property": "point defect", "of": {"defect": "Li on Mg's site"}, "method": {"name": "DD-RSH-CAM supercell at one k-point, with the atoms held where r²SCAN left them after a search in PBEsol, and corrected for its size", "program": "VASP 6.6.1, with our DFT code for the band gap and the permittivities, and pydefect 0.10.1 for the correction", "known_error": "Four deep acceptors' levels were 0.4 to 1.2 eV deeper than measured."}, "notes": ["Charges from +3 to −1 were calculated, in a supercell of 54 atoms whose images lie 9.6 Å apart. There, at one mean-value k-point, away from Γ, VASP relaxed 14 defect structures with PBEsol, and then, with r²SCAN, the best at each charge that the defect held. A relaxation stops, often at its first step in the second functional, once it is predicted to gain under 4 meV more in the first or 8 meV in the second, and that gain is counted. One that runs out of steps may have up to 50 meV left. The size correction (after Kumagai and Oba) uses a static permittivity of 7.5 to 7.8 by axis.", "Only the nearest neighbours are listed, so longer bonds may be left out.", "In our tests on nine oxides of Zn, Cd or main-group metals, DD-RSH-CAM's gap was always wider than the measured one, by 0.7 eV on average. So this gap may be too wide, and levels may lie nearer one edge or both than is given.", "The remaining notes are on the crystal's structure and ground state.", "The gap of an oxide of Zn, Cd, In or tetravalent Sn in r²SCAN is often half the real one."], "caution": "Some of these results are doubtful; see the notes after them.", "structure": {"cell": {"a": 3.231, "b": 9.662, "c": 4.536}, "sites": [["Mg", "2a", 0, 0, 0], ["Zn", "4d", 0, 0.3333, 0.9961], ["O", "2b", 0, 0.5, 0.7443], ["O", "4d", 0, 0.1656, 0.7481]], "relaxed_in": "r²SCAN", "starting_structure": "a calculated one from the Alexandria database"}, "values": {"host_band_gap_eV": 4.91, "stable_charges": [0, -1], "further_charges_may_be_stable": true, "transition_levels": [{"charges": "0/-1", "above_valence_band_eV": 1.87, "below_conduction_band_eV": 3.04}]}, "ground_state": {"method": "r²SCAN", "program": "our DFT code", "energy_above_hull_meV_per_atom": 47, "magnetic_order": "none"}, "notes_on_the_results": {"notes": ["VASP then ran DD-RSH-CAM on three of the defect's structures and on the perfect cell, with the atoms held. Those are the states that were stable in r²SCAN or might become so, and the hybrid hasn't tested any other charge. The valence-band top is the perfect cell's highest level, moved by r²SCAN's step from its k-point to the true top, and the gap of 4.9 eV is DD-RSH-CAM's by our DFT code. DD-RSH-CAM's share of exact exchange falls from 100% at short range to 27% at long range, which is the inverse of the crystal's electronic permittivity, and is half way between at 0.3 Å.", "As the Fermi level rises through the gap, the defect's charge goes from 0 to −1. (0/−1) lies 1.87 eV above the valence-band top and 3.04 eV below the conduction-band bottom. No positive state was found to be stable in the gap (but no starting structure put a second hole into the first one's distortion).", "Counting from the valence-band top, the study from r²SCAN's energies, in HSE06's gap of 3.2 eV, has (0/−1) at 0.89 eV. That puts (0/−1) 2.31 eV below HSE06's conduction-band bottom. That study's energy at a charge of 0 isn't plain r²SCAN's, whose self-interaction tends to spread a carrier. The trapped hole's energy is taken from its orbital, as calculated in the same structure without that carrier.", "At a charge of −1, it has 4 O at 1.95 to 1.99 Å, where Mg had 4 O at 1.96 Å. At a charge of 0, with one unpaired electron and 83% of the atoms' spin on one O, it has 3 O at 1.89 to 1.93 Å, where Mg had 4 O at 1.96 Å (of which 1 O is now 2.35 Å away).", "At a charge of 0, DD-RSH-CAM leaves a force of 1.2 eV/Å, net of any in the perfect cell, on an atom, so that state might gain up to some tenths of an eV by relaxing. With self-interaction taken out, the study in r²SCAN traps a hole 0.89 eV from the valence-band top, at a charge of 0. Methods can differ by half an eV or more on such a carrier, even on one structure."]}, "run_times": {"this_property": ["Our DFT code, r²SCAN DFPT permittivity and Born charges with their ground state (6 atoms, 192 k-points, further k-points of its own for the field's response): 43 s on 4 vCPUs (AMD EPYC).", "Our DFT code, RPA@r²SCAN dielectric matrix at one q-point with its ground state (6 atoms, 9 k-points, 635 empty bands, 150 eV screening cutoff): 15 s on 4 vCPUs (AMD EPYC).", "Our DFT code, DD-RSH-CAM single point (6 atoms, 135 k-points): 20 s on 16 vCPUs (AMD EPYC).", "Our DFT code, DD-RSH-CAM's screened stand-in single point with band energies (6 atoms, 135 k-points, bands at 1 k-point): 29 s on 16 vCPUs (AMD EPYC).", "Our DFT code, r²SCAN single point (6 atoms, 128 k-points): 6 s on 4 vCPUs (AMD EPYC).", "Our DFT code, HSE06 single point with band energies (6 atoms, 135 k-points, bands at 1 k-point): 20 s on 16 vCPUs (AMD EPYC).", "Our DFT code, r²SCAN single point with band energies (6 atoms, 243 k-points, bands at 4 k-points): 9 s on 4 vCPUs (AMD EPYC).", "Our DFT code, r²SCAN DFPT Γ-point phonons, permittivity and Born charges with their ground state (6 atoms, 192 k-points, further k-points of its own for the field's response): 48 s on 4 vCPUs (Intel Xeon 6975P-C).", "pydefect, finite-size charge corrections, 19 runs: 2 to 4 s each on 4 vCPUs, summing to 49 s.", "Its runs, timed or not, include those on the perfect crystal, and the semilocal search for the defect's structures."]}}